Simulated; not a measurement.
{"formula": "NiSnSbO6", "space_group": "C2/c", "property": "Mössbauer parameters", "of": {"nucleus": "119Sn"}, "method": {"name": "r²SCAN", "program": "dft", "known_error": "In our tests its isomer shifts missed 27 measured ones by 0.12 mm/s on average, and its splittings were typically a quarter off, and too large for tin(II)."}, "notes": ["The parameters are for atoms at rest. Velocities are for the γ ray of 23.87 keV. They are calculated without the U, on the structure and in the magnetic order that r²SCAN+U gave. The splitting has the sign of eQVzz, for the excited level's tabulated quadrupole moment Q of −132 mb (Stone, IAEA, INDC(NDS)-0833, 2021).", "The hyperfine field rests on the calculated magnetic order, leaves out its orbital and dipolar parts, and isn't given as a value. At Sb in Pd₂MnSb it was 15% too large (Phys. Rev. C 13, OSTI 7362589).", "The isomer shift is against CaSnO₃ or SnO₂, from the density at the nucleus by a straight line that is fitted to the measured shifts of 27 sites. How well it ranks similar crystals hasn't been tested.", "Spin–orbit coupling is left out, which can move the gradients at and beside Sn and Sb. In our tests it moved some heavy elements' by next to nothing, and Bi's in Bi₂Se₃ by over half.", "The gradients are those of the magnetic state, whose order, uneven filling of the orbitals or slight distortion can give a site a gradient or an asymmetry that the structure's symmetry forbids.", "The remaining notes are on the crystal's structure and ground state.", "In our tests on oxides, the gap in r²SCAN with a U missed measured ones by 0.5 eV on average, and was about as often too wide as too narrow.", "r²SCAN+U can choose the wrong magnetic order, or give one to a crystal that really has none."], "caution": "The crystal's structure or ground state is in some doubt; see the notes after the results.", "structure": {"cell": {"a": 5.377, "b": 9.015, "c": 8.562, "beta": 94.18}, "sites": [["Ni", "4a", 0, 0, 0], ["Sn", "4e", 0, 0.3281, 0.25], ["Sb", "4e", 0, 0.6733, 0.25], ["O", "8f", 0.1322, 0.4945, 0.6176], ["O", "8f", 0.1582, 0.1702, 0.63], ["O", "8f", 0.1736, 0.1641, 0.1313]], "relaxed_in": "r²SCAN+U (U = 2.4 eV on Ni)", "starting_structure": "a calculated one from the Alexandria database"}, "values": {"sites": {"Sn": {"isomer_shift_mm_per_s": 0.2, "quadrupole_splitting_mm_per_s": -0.77, "Vzz_1e21_V_per_m2": 8.5, "asymmetry": 0.77, "Vzz_axis": "at 69° to its shortest bond (to O)", "contact_hyperfine_field_T": null}}}, "ground_state": {"method": "r²SCAN+U", "program": "dft", "energy_above_hull_meV_per_atom": 207, "magnetic_order": "antiferromagnetic", "kind_of_order_is_decided_in_this_method": false}, "notes_on_the_results": {"notes": ["At Sn the calculation gives a contact hyperfine field of size 7.3 T.", "By Löwdin's projections, Sn's valence shell holds 0.84 s and 1.46 p electrons, of which the p orbital along the axis of Vzz holds 0.47 electrons, and the two across it 0.49 each on average. These counts move charge from anions to cations, so they compare only between sites with like neighbours, and to about 0.03 electron. In our tests an imbalance of under 0.2 electron followed the gradient poorly. In a few test crystals an s electron was worth about +3.6 mm/s of shift, and a p electron −0.4.", "The remaining notes are on the crystal's structure and ground state.", "The crystal's relaxation began in space group P-31c with 18 atoms in the primitive cell, and didn't keep that symmetry.", "Against the structure on which the magnetic orders were first compared, the lowest one's relaxation strains the crystal by up to 4.7% and shifts atoms by up to 0.16 Å."]}, "run_times": {"this_property": ["r²SCAN single point, 2 runs (36 atoms, spin-polarised): 14 s (24 k-points) and 28 s (84 k-points) on 16 vCPUs (AMD EPYC).", "r²SCAN single point with electric field gradients (36 atoms, 84 k-points, spin-polarised): 40 s on 16 vCPUs (AMD EPYC).", "r²SCAN single point (36 atoms, 84 k-points, spin-polarised): 53 s on 16 vCPUs (AMD EPYC).", "Together these used 36 vCPU-minutes."]}}